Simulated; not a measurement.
{"formula": "Ba3Zn6Si4TeO20", "space_group": "C2/m", "property": "band gap", "method": {"name": "HSE06, without phonons or spin–orbit coupling, but for the values that name the coupling", "program": "dft"}, "notes": ["The change that spin–orbit coupling makes to the gap is from HSE06 made self-consistent with it.", "Coordinates of k are in the reciprocal axes of the conventional cell."], "structure": {"cell": {"a": 15.968, "b": 11.499, "c": 5.139, "beta": 107.24}, "sites": [["Ba", "2a", 0, 0, 0], ["Ba", "4i", 0.2873, 0, 0.2514], ["Zn", "4h", 0, 0.3444, 0.5], ["Zn", "8j", 0.1435, 0.2798, 0.1717], ["Si", "8j", 0.1498, 0.131, 0.6575], ["Te", "2b", 0, 0.5, 0], ["O", "4i", 0.1101, 0, 0.5346], ["O", "4i", 0.4298, 0, 0.633], ["O", "8j", 0.0707, 0.3818, 0.8931], ["O", "8j", 0.09, 0.2258, 0.4488], ["O", "8j", 0.141, 0.1362, 0.9639], ["O", "8j", 0.2493, 0.3657, 0.3406]], "relaxed_in": "r²SCAN", "starting_structure": "a calculated one from the Materials Project"}, "values": {"band_gap_eV": 4.71, "gap_type": "indirect", "valence_top_at": "zone-boundary point k = (0, 0, 0.5)", "conduction_bottom_at": "Γ", "least_direct_gap_eV": 4.82, "least_direct_gap_at": "Γ", "band_gap_with_spin_orbit_eV": 4.71, "least_direct_gap_with_spin_orbit_eV": 4.82}, "measured": ["Measured on Ba3Zn6(TeO6)(Si2O7)2 (monoclinic): band gap 4.4 eV."], "ground_state": {"method": "r²SCAN", "program": "dft", "energy_above_hull_meV_per_atom": 0, "band_gap_eV": 3.47, "band_gap_with_spin_orbit_eV": 3.47, "magnetic_order": "none"}, "notes_on_the_results": {"on_the_method": {"known_error": "In our tests on crystals other than halides to which it gave 4 to 6 eV, HSE06 missed 14 measured band gaps by 0.4 eV on average, nearly always too narrow, and 28 edges of absorption by as much, either way."}}, "run_times": {"this_property": ["HSE06 single point with band energies (34 atoms, 12 k-points, bands at 1 k-point): 27 s on 16 vCPUs (AMD EPYC).", "HSE06+SOC single point with band energies (34 atoms, 12 k-points, bands at 1 k-point): 5.0 min on 16 vCPUs (AMD EPYC).", "Together these used 87 vCPU-minutes."]}}